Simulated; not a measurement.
{"step": "CH3OH* → CH2OH* + H*", "covered_by": "CO*, 6 in the cell, or 5.9 a nm²", "face": "Ru(0001)", "about": "Part of a network of reactions for the thermal atomic layer deposition of Ru on itself. The slab was cut from the crystal at rev-vdW-DF2's lattice (a = 2.711, c = 4.276 Å), and is 6.4 Å thick, with its lowest 50% of atoms held. In rev-vdW-DF2's tests of this slab with Cl, CO and an adatom, a finer k-mesh than the energies' moved an energy of adsorption by up to 0.01 eV (0.5%), a wider cell (where the site was the same) by 0.01 eV (0.6%), and more held layers by 0.07 eV (3.3%), where the percentages are of those energies' mean size.", "method": "Plane-wave PAW DFT in our DFT code. rev-vdW-DF2 made the structures and vibrations, from starts that learned potentials proposed, and r²SCAN+rVV10, optB88-vdW and RPBE are single points on those structures. optB88-vdW is close kin to rev-vdW-DF2, so their agreement shows little. RPBE has no dispersion, so it binds large fragments too weakly, to the slab and to each other. A star marks what is adsorbed. Energies are electronic, with no zero-point energy unless they say so. PET-MAD ran with D3 dispersion. The slab is Ru64, with its lowest 32 atoms held, in a cell of 1.02 nm² by 22.5 Å, with a dipole correction. Its k-mesh is 2×2 shifted for structures and 3×3 shifted for energies, which are extrapolated from a Gaussian smearing of 0.2 eV. Each energy had a search for lower electronic states. rev-vdW-DF2's also tested for a magnet, and the other methods have spin only where it found one. In a bond or a structure the slab's atoms are marked (s) and the layer's (l), and z is from the slab's highest atom under the layer alone. Atoms count as bonded within 1.22 times the sum of their covalent radii plus 0.1 Å, and hollows of different stacking aren't told apart. Wavenumbers are with the slab held still, so by the reduced mass the stretch of a bond to one of its atoms is too low, by up to about half where that atom is much the lighter. The layer is held still too, so the stretch of a heavy atom's bond to one of its light atoms can be several times too low. The layer's copies are spectators, and whatever the equation names is added to them. Every structure has that same count, which stay whole on the slab but are arranged anew, and its energy is taken against the layer alone, as its own search arranged it, which needn't be the lowest way. What is added can squeeze the spectators into the rest of a small cell, which can cost more than on a wide face at this coverage. Only a metal atom that is added, bare or in a complex, may bond to spectators, and not if one of its ligands is their like. Any other bond to one counts as another species, and so as another step. Whether such a layer would form, or last at a process's temperature, isn't tested here. Each reactant and product is at its lowest found, in a cell of its own with the whole layer.", "the_layer_alone_in_rev-vdW-DF2": {"copies_by_their_bonds": {"C to 1 Ru": 6}}, "search": "The learned potential PET-MAD began 18 scans and 40 guesses with the bonds half made, tried tops in 112 further arrangements of the spectators, and refined the lowest. DFT tried 3 of its lowest paths, and a lower one may exist. Moves between sites, of the spectators too, are taken to be faster than the step.", "known_errors": ["Against 15 barriers of small molecules on Ru, Rh, Ir and NiAl, derived from measurements (three are those of functionals that match molecular beams, one of them RPBE), the mean absolute error was 0.41 eV (46% of the mean size) in rev-vdW-DF2, 0.50 (55%) in r²SCAN+rVV10, 0.35 (39%) in optB88-vdW and 0.16 (18%) in RPBE. On average rev-vdW-DF2 put the 7 from the gas 0.56 eV (77%) too low, the 5 splittings on the surface 0.29 eV (31%) too low and the 3 recombinations 0.28 eV (22%) too high. In rev-vdW-DF2, 29 differences between them of over 0.2 eV (0.87 on average) were 58% off, and 86% had the right sign. So rev-vdW-DF2 missed our pass mark (0.2 eV and 25%, with differences under 50% off and 85% right in sign). RPBE met it. Trends between faces are barely tested. No measured case had a halogen, a precursor or a large ligand, or was on Mo or a silicide.", "That check is of clean faces. Among spectators only two values were checked, water's binding among O on Ru and CO's barrier to burning among O on Rh (with 0.44 of a layer, against the measured 0.5), and the mean absolute error was 0.18 eV (20% of the mean size) in rev-vdW-DF2, 0.33 (37%) in r²SCAN+rVV10, 0.18 (21%) in optB88-vdW and 0.27 (30%) in RPBE. These are too few for a pass.", "A lower arrangement may exist. A fragment that is no step's reactant has seldom had such a start.", "Of 161 random states and tops on covered faces, a search twice as long from another seed found one lower by over 0.1 eV for 29 (18%), by 1.12 eV at most, and only a higher one for 25. It found one for 1 of the 2 that had none.", "In 14 random cases with no spin in the narrower cells, VASP's r²SCAN+rVV10 gave the saddles' heights over their two ends within 0.008 eV of this program's on average (1.0% of their mean size), and 0.04 eV at worst."], "outcome": "The top is a saddle that was converged on DFT's forces, with a negative curvature along its mode. DFT relaxations from its two sides gave the structures before and after it. Those could stop at 0.05 eV/Å, so either may be a shelf and no true minimum.", "top_above_the_reactants_eV": {"covered": {"rev-vdW-DF2": 0.79, "r²SCAN+rVV10": 0.79, "optB88-vdW": 0.91, "RPBE": 1.02, "range": "0.23 eV, 26% of their mean size (0.12 eV without RPBE)"}, "clean": {"rev-vdW-DF2": 0.66, "r²SCAN+rVV10": 0.64, "optB88-vdW": 0.77, "RPBE": 0.88}}, "top_above_the_free_molecule_eV": {"covered": {"rev-vdW-DF2": -0.27, "r²SCAN+rVV10": -0.43, "optB88-vdW": -0.16, "RPBE": 0.96, "range": "1.39 eV, 305% of their mean size (0.27 eV without RPBE)", "signs": "differ, but only by RPBE's"}, "clean": {"rev-vdW-DF2": -0.1, "r²SCAN+rVV10": -0.27, "optB88-vdW": -0.01, "RPBE": 0.76}}, "top_above_the_products_eV": {"covered": {"rev-vdW-DF2": 0.9, "r²SCAN+rVV10": 0.96, "optB88-vdW": 0.78, "RPBE": 0.69, "range": "0.27 eV, 32% of their mean size (0.18 eV without RPBE)"}, "clean": {"rev-vdW-DF2": 0.91, "r²SCAN+rVV10": 0.99, "optB88-vdW": 0.87, "RPBE": 0.81}}, "reaction_energy_eV": {"covered": {"rev-vdW-DF2": -0.11, "r²SCAN+rVV10": -0.17, "optB88-vdW": 0.13, "RPBE": 0.33, "range": "0.50 eV, 270% of their mean size (0.30 eV without RPBE)", "signs": "differ"}, "clean": {"rev-vdW-DF2": -0.25, "r²SCAN+rVV10": -0.35, "optB88-vdW": -0.1, "RPBE": 0.07}}, "rise_of_the_top_from_the_clean_face_eV": {"rev-vdW-DF2": -0.17, "r²SCAN+rVV10": -0.15, "optB88-vdW": -0.15, "RPBE": 0.2, "range": "0.37 eV, 221% of their mean size (0.02 eV without RPBE)", "signs": "differ, but only by RPBE's"}, "rates": {"about": "By transition-state theory, at kT/h over the highest in free energy of the top and the two sides, with no tunnelling, diffusion or count of equivalent paths. Where two fragments meet, a constant is per site, and is to be multiplied by both coverages. The adsorbate's atoms vibrate harmonically on a rigid slab, with imaginary modes and those under 50 cm⁻¹ raised to that, which understates the entropy of what is loosely bound. They leave out the layer's own vibrations and the entropy of its arrangements.", "°C": [200, 300, 400], "forward": {"rev-vdW-DF2_zero_point_change_to_the_top_eV": -0.14, "rev-vdW-DF2_prefactor_over_the_top_at_300_°C_per_s": "1.3e+12", "log10_rate_constant_per_s": {"rev-vdW-DF2": [5.2, 6.4, 7.3], "r²SCAN+rVV10": [5.2, 6.5, 7.3], "optB88-vdW": [4.0, 5.4, 6.4], "RPBE": [2.8, 4.4, 5.6], "range": [2.4, 2.1, 1.7], "range_without_RPBE": [1.2, 1.1, 0.9]}}, "backward": {"rev-vdW-DF2_zero_point_change_to_the_top_eV": 0.03, "rev-vdW-DF2_prefactor_over_the_top_at_300_°C_per_s": "2.1e+13", "log10_rate_constant_per_s": {"rev-vdW-DF2": [3.3, 5.1, 6.4], "r²SCAN+rVV10": [2.7, 4.6, 5.9], "optB88-vdW": [4.6, 6.2, 7.3], "RPBE": [5.5, 6.9, 7.9], "range": [2.8, 2.3, 2.0], "range_without_RPBE": [1.9, 1.6, 1.4]}}, "from_the_gas": {"about": "Of an ideal gas that is trapped at every collision, and then either leaves or takes this step, on 15 sites a nm². It assumes a free way to where the path begins, which may be a ready hole in the layer, so the real chance may be orders of magnitude lower.", "collisions_per_site_and_s_at_10_Pa": [14000.0, 13000.0, 12000.0], "log10_chance_per_collision_if_the_way_in_is_free": {"rev-vdW-DF2": [-1.2, -1.7, -2.0], "r²SCAN+rVV10": [-0.1, -0.5, -0.9], "optB88-vdW": [-2.3, -2.6, -2.8], "RPBE": [-14.2, -12.4, -11.2], "range": [14.1, 11.9, 10.3], "range_without_RPBE": [2.2, 2.1, 1.9]}}}, "in_rev-vdW-DF2": {"apart": {"CH3OH*": "O to 1 Ru", "CH2OH*": "C to 2 Ru; H to 1 Ru; O to 1 Ru", "H*": "H to 3 Ru"}, "along_the_path": {"before": {"eV_against_the_top_on_the_structures_mesh": -0.82, "parting_C1–H2_Å": 1.1, "bonded": "O to 1 Ru"}, "top": {"eV_against_the_top_on_the_structures_mesh": 0.0, "parting_C1–H2_Å": 1.47, "bonded": "C to 1 Ru; H to 1 Ru; O to 1 Ru"}, "after": {"eV_against_the_top_on_the_structures_mesh": -0.8, "parting_C1–H2_Å": 2.53, "bonded": "C to 1 Ru; H to 3 Ru; O to 1 Ru"}}, "at_the_top": {"bonds_to_the_slab_Å": {"C1–Ru(s)": [2.32], "H2–Ru(s)": [1.65], "O5–Ru(s)": [2.21]}, "own_bonds_Å": {"C1–H3": 1.1, "C1–H4": 1.1, "C1–O5": 1.45, "O5–H6": 1.0}, "bader_charge_e": 0.01, "bader_charges_e": {"C1": 0.3, "H2": -0.0, "H3": 0.07, "H4": 0.07, "O5": -1.03, "H6": 0.61}, "work_function_eV": {"the_layer_alone": 6.17, "with_it": 5.8}, "wavenumbers_cm-1": "808i 149 170 213 282 315 596 771 800 872 1185 1238 1358 1403 1955 2950 3031 3216", "to_the_nearest_spectators_Å": ["H6–O(l) 1.83", "H2–C(l) 2.67", "O5–C(l) 3.13"], "structure_Å": "C1 0.00 0.00 2.19; H2 -0.88 0.97 1.53; H3 -0.75 0.00 3.00; H4 0.86 0.61 2.49; O5 0.48 -1.36 2.05; H6 -0.23 -1.99 2.38; Ru(s) -0.46 0.56 -0.01; Ru(s) 0.82 -1.75 -0.10; O(l) -1.68 -3.10 2.46; C(l) -3.50 0.54 1.86; C(l) 3.60 -1.44 1.85"}}, "doubts": ["The barrier to getting through the layer from the gas has no estimate here, and may be what limits this step."], "run_times": ["a search for a fragment's layers with the learned potential PET-MAD (104 atoms): 2,716 s on 16 vCPUs (AMD EPYC).", "anneals by molecular dynamics, and relaxations with a learned potential, and not DFT (76 atoms): 101 s on one shared H100.", "relaxations with a learned potential, and not DFT (76 atoms): 2 s on one shared H100.", "rev-vdW-DF2 relaxation of a slab in our DFT code, 4 runs (76 atoms): 64 to 133 s each on 16 vCPUs (AMD EPYC).", "rev-vdW-DF2 single point on a slab in our DFT code, with a search for lower electronic states, 3 runs (76 to 82 atoms): 46 to 521 s each on 16 vCPUs (AMD EPYC, Intel Xeon).", "a search for a fragment's poses with the learned potential PET-MAD (70 atoms): 134 s on 16 vCPUs (AMD EPYC).", "a search for a step's saddles with the learned potential PET-MAD, 2 runs (70 to 82 atoms): 579 to 1,571 s each on 16 vCPUs (AMD EPYC).", "a search for a fragment's poses among spectators with the learned potential PET-MAD (82 atoms): 514 s on 16 vCPUs (AMD EPYC).", "rev-vdW-DF2 search for a saddle and its ends in our DFT code, with the learned potential PET-MAD choosing the steps (82 atoms): 642 s on 16 vCPUs (AMD EPYC).", "r²SCAN+rVV10 single point on a slab in our DFT code, with a search for lower electronic states, 2 runs (76 to 82 atoms): 111 to 372 s each on 16 vCPUs (AMD EPYC, Intel Xeon).", "optB88-vdW single point on a slab in our DFT code, with a search for lower electronic states, 2 runs (76 to 82 atoms): 48 to 49 s each on 16 vCPUs (AMD EPYC).", "RPBE single point on a slab in our DFT code, with a search for lower electronic states, 2 runs (76 to 82 atoms): 41 to 42 s each on 16 vCPUs (AMD EPYC).", "rev-vdW-DF2 force constants of an adsorbate by finite differences in our DFT code (82 atoms): 2,085 s on 16 vCPUs (Intel Xeon)."]}